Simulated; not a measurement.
{"series": "The resistance that guests add to the (101) twin boundary of NiSi (MnP type)", "what_changes": "the guest", "about": "These values are gathered from the members' own records, and the series may have further members that aren't given here. A pair of members is compared in the methods that have both. The methods disagree on it if two put it in opposite orders, each by more than any stated margin, and it's otherwise too close to tell if one is within that margin. Signs are counted likewise. A percentage is null where the mean size is within the margin. Agreement between methods doesn't show that they're right.", "quantities": [{"quantity": "the added specific resistance at 0.99 guests per nm², in fΩ m²", "methods_and_checks": [{"for": ["Al in place of Ni", "Al in place of Si", "B as an interstitial", "B in place of Si", "C as an interstitial", "C in place of Si", "Cl in place of Ni", "Cl in place of Si", "Co in place of Ni", "Cu in place of Ni", "Cu in place of Si", "F as an interstitial", "H as an interstitial", "Mo in place of Si", "N as an interstitial", "Ni in place of Si", "O as an interstitial", "P in place of Ni", "P in place of Si", "Ru in place of Ni", "Ru in place of Si", "S in place of Ni", "S in place of Si", "Si in place of Ni", "Ti in place of Ni", "Ti in place of Si", "W in place of Ni", "W in place of Si"], "about": "Landauer transmission from plane-wave DFT, in r²SCAN, PBEsol and LAK (the meta-GGA of Lebeda, Aschebrock and Kümmel), across one flat, ordered boundary that r²SCAN relaxed from potentials' proposals. The resistance leaves out the perfect crystals' ballistic one. We found no usable measurement of what a known amount of an impurity adds to a boundary's resistance. On elemental metals' clean boundaries this method missed its lab check, as in earlier studies, since real polycrystals resisted up to several times as much. The guests are an ordered array, relaxed from the lowest site that a dilute search found."}, {"for": ["Co in place of Si", "Mn in place of Ni", "Mn in place of Si", "Mo in place of Ni"], "about": "The resistance leaves out the perfect crystals' ballistic one. We found no usable measurement of what a known amount of an impurity adds to a boundary's resistance. On elemental metals' clean boundaries this method missed its lab check, as in earlier studies, since real polycrystals resisted up to several times as much. The guests are an ordered array, relaxed from the lowest site that a dilute search found."}], "members": [{"member": "Al in place of Ni", "note": "The clean boundary has 1.67 fΩ m² in r²SCAN. Few or none of the search's random starts led straight to this form, so a lower one may well exist. In r²SCAN and PBEsol and LAK this cell or the clean one lacks the second, refined self-consistent run, so their difference is less sure.", "r²SCAN": -0.18, "PBEsol": -0.17, "LAK": -0.19}, {"member": "Al in place of Si", "note": "The clean boundary has 1.67 fΩ m² in r²SCAN. Few or none of the search's random starts led straight to this form, so a lower one may well exist. In r²SCAN and PBEsol and LAK this cell or the clean one lacks the second, refined self-consistent run, so their difference is less sure.", "r²SCAN": 0.2, "PBEsol": 0.19, "LAK": 0.21}, {"member": "B as an interstitial", "note": "The clean boundary has 1.67 fΩ m² in r²SCAN. Few or none of the search's random starts led straight to this form, so a lower one may well exist. In r²SCAN and PBEsol and LAK this cell or the clean one lacks the second, refined self-consistent run, so their difference is less sure.", "r²SCAN": -0.22, "PBEsol": -0.2, "LAK": -0.22}, {"member": "B in place of Si", "note": "The clean boundary has 1.67 fΩ m² in r²SCAN. Few or none of the search's random starts led straight to this form, so a lower one may well exist. In r²SCAN and PBEsol and LAK this cell or the clean one lacks the second, refined self-consistent run, so their difference is less sure.", "r²SCAN": 0.15, "PBEsol": 0.14, "LAK": 0.17}, {"member": "C as an interstitial", "note": "The clean boundary has 1.67 fΩ m² in r²SCAN. Few or none of the search's random starts led straight to this form, so a lower one may well exist. In r²SCAN and PBEsol and LAK this cell or the clean one lacks the second, refined self-consistent run, so their difference is less sure. In LAK: a crystal's potential in the slab strays from its bulk's by over 0.15 eV somewhere, so the slab may be too short.", "r²SCAN": 0.37, "PBEsol": 0.33, "LAK": 0.4}, {"member": "C in place of Si", "note": "The clean boundary has 1.67 fΩ m² in r²SCAN. Few or none of the search's random starts led straight to this form, so a lower one may well exist. In r²SCAN and PBEsol and LAK this cell or the clean one lacks the second, refined self-consistent run, so their difference is less sure.", "r²SCAN": 0.51, "PBEsol": 0.44, "LAK": 0.58}, {"member": "Cl in place of Ni", "note": "The clean boundary has 1.67 fΩ m² in r²SCAN. Few or none of the search's random starts led straight to this form, so a lower one may well exist. In r²SCAN and PBEsol and LAK this cell or the clean one lacks the second, refined self-consistent run, so their difference is less sure.", "r²SCAN": -0.03, "PBEsol": -0.01, "LAK": -0.06}, {"member": "Cl in place of Si", "note": "The clean boundary has 1.67 fΩ m² in r²SCAN. Few or none of the search's random starts led straight to this form, so a lower one may well exist. In r²SCAN and PBEsol and LAK this cell or the clean one lacks the second, refined self-consistent run, so their difference is less sure.", "r²SCAN": 0.43, "PBEsol": 0.39, "LAK": 0.48}, {"member": "Co in place of Ni", "note": "The clean boundary has 1.68 fΩ m² in r²SCAN. Few or none of the search's random starts led straight to this form, so a lower one may well exist. In r²SCAN the guest hardly binds to this boundary, if at all, so it wouldn't gather there. Its site lies 1.7 Å from the plane. In r²SCAN and PBEsol and LAK this cell or the clean one lacks the second, refined self-consistent run, so their difference is less sure.", "r²SCAN": 0.15, "PBEsol": 0.14, "LAK": 0.18}, {"member": "Co in place of Si", "r²SCAN": 0.66, "PBEsol": 0.67, "LDA": 0.68}, {"member": "Cu in place of Ni", "note": "The clean boundary has 1.67 fΩ m² in r²SCAN. Few or none of the search's random starts led straight to this form, so a lower one may well exist. In r²SCAN and PBEsol and LAK this cell or the clean one lacks the second, refined self-consistent run, so their difference is less sure.", "r²SCAN": -0.35, "PBEsol": -0.33, "LAK": -0.37}, {"member": "Cu in place of Si", "note": "The clean boundary has 1.67 fΩ m² in r²SCAN. Few or none of the search's random starts led straight to this form, so a lower one may well exist. In r²SCAN and PBEsol and LAK this cell or the clean one lacks the second, refined self-consistent run, so their difference is less sure.", "r²SCAN": 0.37, "PBEsol": 0.35, "LAK": 0.39}, {"member": "F as an interstitial", "note": "The clean boundary has 1.68 fΩ m² in r²SCAN. Few or none of the search's random starts led straight to this form, so a lower one may well exist. In r²SCAN and PBEsol and LAK this cell or the clean one lacks the second, refined self-consistent run, so their difference is less sure. In r²SCAN, PBEsol and LAK: a crystal's potential in the slab strays from its bulk's by over 0.15 eV somewhere, so the slab may be too short.", "r²SCAN": 0.38, "PBEsol": 0.34, "LAK": 0.4}, {"member": "H as an interstitial", "note": "The clean boundary has 1.68 fΩ m² in r²SCAN. Few or none of the search's random starts led straight to this form, so a lower one may well exist. In r²SCAN and PBEsol and LAK this cell or the clean one lacks the second, refined self-consistent run, so their difference is less sure.", "r²SCAN": -0.19, "PBEsol": -0.18, "LAK": -0.19}, {"member": "Mn in place of Ni", "r²SCAN": -0.17, "PBEsol": -0.08, "LDA": -0.05}, {"member": "Mn in place of Si", "r²SCAN": 0.43, "PBEsol": 0.44, "LDA": 0.44}, {"member": "Mo in place of Ni", "r²SCAN": 0.15, "PBEsol": 0.12, "LDA": 0.12}, {"member": "Mo in place of Si", "note": "The clean boundary has 1.67 fΩ m² in r²SCAN. Few or none of the search's random starts led straight to this form, so a lower one may well exist. In r²SCAN and PBEsol and LAK this cell or the clean one lacks the second, refined self-consistent run, so their difference is less sure.", "r²SCAN": 0.24, "PBEsol": 0.25, "LAK": 0.25}, {"member": "N as an interstitial", "note": "The clean boundary has 1.68 fΩ m² in r²SCAN. Few or none of the search's random starts led straight to this form, so a lower one may well exist. In r²SCAN and PBEsol and LAK this cell or the clean one lacks the second, refined self-consistent run, so their difference is less sure.", "r²SCAN": 0.7, "PBEsol": 0.67, "LAK": 0.75}, {"member": "Ni in place of Si", "note": "The clean boundary has 1.67 fΩ m² in r²SCAN. Few or none of the search's random starts led straight to this form, so a lower one may well exist. In r²SCAN and PBEsol and LAK this cell or the clean one lacks the second, refined self-consistent run, so their difference is less sure.", "r²SCAN": 0.67, "PBEsol": 0.64, "LAK": 0.7}, {"member": "O as an interstitial", "note": "The clean boundary has 1.68 fΩ m² in r²SCAN. Few or none of the search's random starts led straight to this form, so a lower one may well exist. In r²SCAN and PBEsol and LAK this cell or the clean one lacks the second, refined self-consistent run, so their difference is less sure.", "r²SCAN": 0.63, "PBEsol": 0.59, "LAK": 0.67}, {"member": "P in place of Ni", "note": "The clean boundary has 1.67 fΩ m² in r²SCAN. Few or none of the search's random starts led straight to this form, so a lower one may well exist. In r²SCAN and PBEsol and LAK this cell or the clean one lacks the second, refined self-consistent run, so their difference is less sure.", "r²SCAN": -0.05, "PBEsol": -0.07, "LAK": -0.03}, {"member": "P in place of Si", "note": "The clean boundary has 1.67 fΩ m² in r²SCAN. Few or none of the search's random starts led straight to this form, so a lower one may well exist. In r²SCAN and PBEsol and LAK this cell or the clean one lacks the second, refined self-consistent run, so their difference is less sure.", "r²SCAN": -0.03, "PBEsol": -0.03, "LAK": -0.03}, {"member": "Ru in place of Ni", "note": "The clean boundary has 1.67 fΩ m² in r²SCAN. Few or none of the search's random starts led straight to this form, so a lower one may well exist. In r²SCAN the guest hardly binds to this boundary, if at all, so it wouldn't gather there. Its site lies 1.7 Å from the plane. In r²SCAN and PBEsol and LAK this cell or the clean one lacks the second, refined self-consistent run, so their difference is less sure.", "r²SCAN": 0.39, "PBEsol": 0.37, "LAK": 0.42}, {"member": "Ru in place of Si", "note": "The clean boundary has 1.67 fΩ m² in r²SCAN. Few or none of the search's random starts led straight to this form, so a lower one may well exist. In r²SCAN and PBEsol and LAK this cell or the clean one lacks the second, refined self-consistent run, so their difference is less sure.", "r²SCAN": 0.74, "PBEsol": 0.69, "LAK": 0.78}, {"member": "S in place of Ni", "note": "The clean boundary has 1.67 fΩ m² in r²SCAN. Few or none of the search's random starts led straight to this form, so a lower one may well exist. In r²SCAN and PBEsol and LAK this cell or the clean one lacks the second, refined self-consistent run, so their difference is less sure.", "r²SCAN": -0.09, "PBEsol": -0.06, "LAK": -0.12}, {"member": "S in place of Si", "note": "The clean boundary has 1.67 fΩ m² in r²SCAN. Few or none of the search's random starts led straight to this form, so a lower one may well exist. In r²SCAN and PBEsol and LAK this cell or the clean one lacks the second, refined self-consistent run, so their difference is less sure.", "r²SCAN": -0.08, "PBEsol": -0.08, "LAK": -0.08}, {"member": "Si in place of Ni", "note": "The clean boundary has 1.67 fΩ m² in r²SCAN. Few or none of the search's random starts led straight to this form, so a lower one may well exist. In r²SCAN and PBEsol and LAK this cell or the clean one lacks the second, refined self-consistent run, so their difference is less sure.", "r²SCAN": -0.16, "PBEsol": -0.17, "LAK": -0.15}, {"member": "Ti in place of Ni", "note": "The clean boundary has 1.67 fΩ m² in r²SCAN. Few or none of the search's random starts led straight to this form, so a lower one may well exist. In r²SCAN and PBEsol and LAK this cell or the clean one lacks the second, refined self-consistent run, so their difference is less sure. In LAK: a crystal's potential in the slab strays from its bulk's by over 0.15 eV somewhere, so the slab may be too short.", "r²SCAN": 0.03, "PBEsol": 0.03, "LAK": 0.02}, {"member": "Ti in place of Si", "note": "The clean boundary has 1.67 fΩ m² in r²SCAN. Few or none of the search's random starts led straight to this form, so a lower one may well exist. In r²SCAN and PBEsol and LAK this cell or the clean one lacks the second, refined self-consistent run, so their difference is less sure.", "r²SCAN": 0.44, "PBEsol": 0.42, "LAK": 0.48}, {"member": "W in place of Ni", "note": "The clean boundary has 1.67 fΩ m² in r²SCAN. Few or none of the search's random starts led straight to this form, so a lower one may well exist. In r²SCAN and PBEsol and LAK this cell or the clean one lacks the second, refined self-consistent run, so their difference is less sure.", "r²SCAN": 0.32, "PBEsol": 0.31, "LAK": 0.33}, {"member": "W in place of Si", "note": "The clean boundary has 1.67 fΩ m² in r²SCAN. Few or none of the search's random starts led straight to this form, so a lower one may well exist. In r²SCAN and PBEsol and LAK this cell or the clean one lacks the second, refined self-consistent run, so their difference is less sure.", "r²SCAN": 0.2, "PBEsol": 0.21, "LAK": 0.2}], "agreement": {"margin": 0.05, "PBEsol against r²SCAN": {"on_each_member's_sign": {"agree": 28, "disagree": 0, "too_close_to_tell": 4}, "on_each_pair's_order": {"agree": 430, "disagree": 0, "too_close_to_tell": 66}, "mean_difference": -0.00813, "mean_absolute_difference_as_percent_of_the_mean_size": 7.6, "mean_absolute_difference_in_changes_between_members_as_percent_of_their_mean_size": 8.9}, "LAK against r²SCAN": {"on_each_member's_sign": {"agree": 24, "disagree": 0, "too_close_to_tell": 4}, "on_each_pair's_order": {"agree": 339, "disagree": 0, "too_close_to_tell": 39}, "mean_difference": 0.0154, "mean_absolute_difference_as_percent_of_the_mean_size": 7.6, "mean_absolute_difference_in_changes_between_members_as_percent_of_their_mean_size": 7.8}, "LDA against r²SCAN": {"on_each_member's_sign": {"agree": 3, "disagree": 0, "too_close_to_tell": 1}, "on_each_pair's_order": {"agree": 6, "disagree": 0}, "mean_difference": 0.03, "mean_absolute_difference_as_percent_of_the_mean_size": 12.8, "mean_absolute_difference_in_changes_between_members_as_percent_of_their_mean_size": 16.6}}}, {"quantity": "the added specific resistance at 1.98 guests per nm², in fΩ m²", "methods_and_checks": [{"for": ["Al in place of Si", "B in place of Si", "C in place of Si", "Cl in place of Si", "Co in place of Ni", "Cu in place of Ni", "Cu in place of Si", "H as an interstitial", "Mo in place of Si", "Ni in place of Si", "P in place of Ni", "P in place of Si", "Ru in place of Ni", "S in place of Si", "Si in place of Ni", "Ti in place of Si", "W in place of Ni", "W in place of Si"], "about": "Landauer transmission from plane-wave DFT, in r²SCAN, PBEsol and LAK (the meta-GGA of Lebeda, Aschebrock and Kümmel), across one flat, ordered boundary that r²SCAN relaxed from potentials' proposals. The resistance leaves out the perfect crystals' ballistic one. We found no usable measurement of what a known amount of an impurity adds to a boundary's resistance. On elemental metals' clean boundaries this method missed its lab check, as in earlier studies, since real polycrystals resisted up to several times as much. The guests are an ordered array, relaxed from the lowest site that a dilute search found."}, {"for": ["Co in place of Si", "Mn in place of Ni", "Mn in place of Si", "Mo in place of Ni"], "about": "The resistance leaves out the perfect crystals' ballistic one. We found no usable measurement of what a known amount of an impurity adds to a boundary's resistance. On elemental metals' clean boundaries this method missed its lab check, as in earlier studies, since real polycrystals resisted up to several times as much. The guests are an ordered array, relaxed from the lowest site that a dilute search found."}], "members": [{"member": "Al in place of Si", "note": "The clean boundary has 1.67 fΩ m² in r²SCAN. Few or none of the search's random starts led straight to this form, so a lower one may well exist. In r²SCAN and PBEsol and LAK this cell or the clean one lacks the second, refined self-consistent run, so their difference is less sure.", "r²SCAN": 0.37, "PBEsol": 0.36, "LAK": 0.38}, {"member": "B in place of Si", "note": "The clean boundary has 1.67 fΩ m² in r²SCAN. Few or none of the search's random starts led straight to this form, so a lower one may well exist. In r²SCAN and PBEsol and LAK this cell or the clean one lacks the second, refined self-consistent run, so their difference is less sure.", "r²SCAN": 0.3, "PBEsol": 0.28, "LAK": 0.33}, {"member": "C in place of Si", "note": "The clean boundary has 1.67 fΩ m² in r²SCAN. Few or none of the search's random starts led straight to this form, so a lower one may well exist. In r²SCAN and PBEsol and LAK this cell or the clean one lacks the second, refined self-consistent run, so their difference is less sure.", "r²SCAN": 0.72, "PBEsol": 0.66, "LAK": 0.78}, {"member": "Cl in place of Si", "note": "The clean boundary has 1.67 fΩ m² in r²SCAN. Few or none of the search's random starts led straight to this form, so a lower one may well exist. From its start at the searched site the grains slid by 0.3 Å, and neighbours' distances changed by up to 0.8 Å. So the boundary has changed its form, and the added resistance includes that. In r²SCAN and PBEsol and LAK this cell or the clean one lacks the second, refined self-consistent run, so their difference is less sure.", "r²SCAN": 0.76, "PBEsol": 0.7, "LAK": 0.82}, {"member": "Co in place of Ni", "note": "The clean boundary has 1.68 fΩ m² in r²SCAN. Few or none of the search's random starts led straight to this form, so a lower one may well exist. In r²SCAN the guest hardly binds to this boundary, if at all, so it wouldn't gather there. Its site lies 1.7 Å from the plane. In r²SCAN and PBEsol and LAK this cell or the clean one lacks the second, refined self-consistent run, so their difference is less sure.", "r²SCAN": 0.34, "PBEsol": 0.29, "LAK": 0.4}, {"member": "Co in place of Si", "r²SCAN": 1.19, "PBEsol": 1.26, "LDA": 1.14}, {"member": "Cu in place of Ni", "note": "The clean boundary has 1.67 fΩ m² in r²SCAN. Few or none of the search's random starts led straight to this form, so a lower one may well exist. In r²SCAN and PBEsol and LAK this cell or the clean one lacks the second, refined self-consistent run, so their difference is less sure.", "r²SCAN": -0.53, "PBEsol": -0.51, "LAK": -0.54}, {"member": "Cu in place of Si", "note": "The clean boundary has 1.67 fΩ m² in r²SCAN. Few or none of the search's random starts led straight to this form, so a lower one may well exist. In r²SCAN and PBEsol and LAK this cell or the clean one lacks the second, refined self-consistent run, so their difference is less sure.", "r²SCAN": 0.73, "PBEsol": 0.68, "LAK": 0.81}, {"member": "H as an interstitial", "note": "The clean boundary has 1.68 fΩ m² in r²SCAN. Few or none of the search's random starts led straight to this form, so a lower one may well exist. In r²SCAN and PBEsol and LAK this cell or the clean one lacks the second, refined self-consistent run, so their difference is less sure.", "r²SCAN": -0.3, "PBEsol": -0.3, "LAK": -0.3}, {"member": "Mn in place of Ni", "r²SCAN": -0.03, "PBEsol": 0.23, "LDA": 0.28}, {"member": "Mn in place of Si", "r²SCAN": 0.79, "PBEsol": 0.74, "LDA": 0.72}, {"member": "Mo in place of Ni", "r²SCAN": 0.57, "PBEsol": 0.5, "LDA": 0.5}, {"member": "Mo in place of Si", "note": "The clean boundary has 1.67 fΩ m² in r²SCAN. Few or none of the search's random starts led straight to this form, so a lower one may well exist. In r²SCAN and PBEsol and LAK this cell or the clean one lacks the second, refined self-consistent run, so their difference is less sure.", "r²SCAN": 0.83, "PBEsol": 0.75, "LAK": 0.91}, {"member": "Ni in place of Si", "note": "The clean boundary has 1.67 fΩ m² in r²SCAN. Few or none of the search's random starts led straight to this form, so a lower one may well exist. In r²SCAN and PBEsol and LAK this cell or the clean one lacks the second, refined self-consistent run, so their difference is less sure.", "r²SCAN": 1.09, "PBEsol": 1.04, "LAK": 1.1}, {"member": "P in place of Ni", "note": "The clean boundary has 1.67 fΩ m² in r²SCAN. Few or none of the search's random starts led straight to this form, so a lower one may well exist. In r²SCAN and PBEsol and LAK this cell or the clean one lacks the second, refined self-consistent run, so their difference is less sure.", "r²SCAN": -0.23, "PBEsol": -0.21, "LAK": -0.24}, {"member": "P in place of Si", "note": "The clean boundary has 1.67 fΩ m² in r²SCAN. Few or none of the search's random starts led straight to this form, so a lower one may well exist. In r²SCAN and PBEsol and LAK this cell or the clean one lacks the second, refined self-consistent run, so their difference is less sure.", "r²SCAN": -0.07, "PBEsol": -0.06, "LAK": -0.09}, {"member": "Ru in place of Ni", "note": "The clean boundary has 1.67 fΩ m² in r²SCAN. Few or none of the search's random starts led straight to this form, so a lower one may well exist. In r²SCAN the guest hardly binds to this boundary, if at all, so it wouldn't gather there. Its site lies 1.7 Å from the plane. In r²SCAN and PBEsol and LAK this cell or the clean one lacks the second, refined self-consistent run, so their difference is less sure.", "r²SCAN": 0.92, "PBEsol": 0.84, "LAK": 1.01}, {"member": "S in place of Si", "note": "The clean boundary has 1.67 fΩ m² in r²SCAN. Few or none of the search's random starts led straight to this form, so a lower one may well exist. In r²SCAN and PBEsol and LAK this cell or the clean one lacks the second, refined self-consistent run, so their difference is less sure.", "r²SCAN": -0.16, "PBEsol": -0.17, "LAK": -0.15}, {"member": "Si in place of Ni", "note": "The clean boundary has 1.67 fΩ m² in r²SCAN. Few or none of the search's random starts led straight to this form, so a lower one may well exist. In r²SCAN and PBEsol and LAK this cell or the clean one lacks the second, refined self-consistent run, so their difference is less sure.", "r²SCAN": -0.32, "PBEsol": -0.31, "LAK": -0.34}, {"member": "Ti in place of Si", "note": "The clean boundary has 1.67 fΩ m² in r²SCAN. Few or none of the search's random starts led straight to this form, so a lower one may well exist. In r²SCAN and PBEsol and LAK this cell or the clean one lacks the second, refined self-consistent run, so their difference is less sure.", "r²SCAN": 0.45, "PBEsol": 0.46, "LAK": 0.45}, {"member": "W in place of Ni", "note": "The clean boundary has 1.67 fΩ m² in r²SCAN. Few or none of the search's random starts led straight to this form, so a lower one may well exist. In r²SCAN and PBEsol and LAK this cell or the clean one lacks the second, refined self-consistent run, so their difference is less sure.", "r²SCAN": 1.26, "PBEsol": 1.22, "LAK": 1.27}, {"member": "W in place of Si", "note": "The clean boundary has 1.67 fΩ m² in r²SCAN. Few or none of the search's random starts led straight to this form, so a lower one may well exist. In r²SCAN and PBEsol and LAK this cell or the clean one lacks the second, refined self-consistent run, so their difference is less sure.", "r²SCAN": 0.81, "PBEsol": 0.74, "LAK": 0.86}], "agreement": {"margin": 0.05, "PBEsol against r²SCAN": {"on_each_member's_sign": {"agree": 21, "disagree": 0, "too_close_to_tell": 1}, "on_each_pair's_order": {"agree": 214, "disagree": 0, "too_close_to_tell": 17}, "mean_difference": -0.0136, "mean_absolute_difference_as_percent_of_the_mean_size": 8.6, "mean_absolute_difference_in_changes_between_members_as_percent_of_their_mean_size": 11.0}, "LAK against r²SCAN": {"on_each_member's_sign": {"agree": 18, "disagree": 0}, "on_each_pair's_order": {"agree": 142, "disagree": 0, "too_close_to_tell": 11}, "mean_difference": 0.0272, "mean_absolute_difference_as_percent_of_the_mean_size": 6.0, "mean_absolute_difference_in_changes_between_members_as_percent_of_their_mean_size": 6.7}, "LDA against r²SCAN": {"on_each_member's_sign": {"agree": 3, "disagree": 0, "too_close_to_tell": 1}, "on_each_pair's_order": {"agree": 6, "disagree": 0}, "mean_difference": 0.03, "mean_absolute_difference_as_percent_of_the_mean_size": 19.4, "mean_absolute_difference_in_changes_between_members_as_percent_of_their_mean_size": 29.9}}}]}